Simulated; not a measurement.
{"formula": "HfIrCuSn", "space_group": "F-43m", "property": "Mössbauer parameters", "of": {"nucleus": "193Ir"}, "method": {"name": "r²SCAN", "program": "dft", "known_error": "In our tests its isomer shifts missed 7 measured ones by 0.12 mm/s on average, of a range of 2.5, but none was in an alloy."}, "notes": ["The parameters are for atoms at rest. They are calculated with harder PAW data than usual. Velocities are for the γ ray of 73 keV.", "The isomer shift is against Ir metal, from the density at the nucleus by a straight line that is fitted to the measured shifts of 7 sites. So few sites make the known error itself unsure, and five of them are complex ions, which we calculated in salts of our own choice.", "The values leave out spin–orbit coupling.", "The remaining notes are on the crystal's structure and ground state.", "In an intermetallic compound, boride, carbide or silicide of a transition metal, the gap in r²SCAN can be too wide as well as too narrow."], "values": {"sites": {"Ir": {"isomer_shift_mm_per_s": 0.46, "quadrupole_splitting_mm_per_s": 0}}}, "structure": {"cell": {"a": 6.436}, "sites": [["Hf", "4a", 0, 0, 0], ["Ir", "4c", 0.25, 0.25, 0.25], ["Cu", "4d", 0.75, 0.75, 0.75], ["Sn", "4b", 0.5, 0.5, 0.5]], "relaxed_in": "r²SCAN", "starting_structure": "a calculated one from the Open Quantum Materials Database"}, "ground_state": {"method": "r²SCAN", "program": "dft", "energy_above_hull_meV_per_atom": 103, "magnetic_order": "none"}, "notes_on_the_results": {"notes": ["By Löwdin's projections, Ir's d orbitals hold 8.14 electrons. These counts move charge from anions to cations, so they compare only between sites with like neighbours, and to about 0.03 electron."]}, "run_times": {"this_property": ["r²SCAN single point with electric field gradients (4 atoms, 8×8×8 k-mesh, 800 eV cutoff): 6 s on 4 vCPUs (AMD EPYC).", "r²SCAN single point (4 atoms, 8×8×8 k-mesh): 6 s on 4 vCPUs (AMD EPYC).", "Together these used 48 vCPU-seconds."]}}